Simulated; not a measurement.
{"formula": "CdBrCl2", "space_group": "P-1", "property": "refractive index and optical absorption", "method": {"name": "r²SCAN+rVV10 by independent particles, moved to HSE06's gap, without excitons, local fields, phonons or spin–orbit coupling", "program": "dft", "known_error": "In our tests on 54 crystals with direct gaps over 1.2 eV, it missed the refractive index measured below the gap by 3% on average, while Abbe numbers were about a quarter too high, and absorption near the edge was often only half the measured."}, "notes": ["Local fields would lower the index and the absorption most for light polarised perpendicular to its layers. In our tests on four layered semiconductors, that index less the one within the layers was 0.2 to 0.6 too high, so a large birefringence may be half the real one, and a small one many times too small or of the wrong sign.", "The onsets share the error of HSE06's gap. In our tests on 31 oxides and halides of Zn, Cd, Ga, In, Ge, Sn or Sb, HSE06's gap was nearly always narrower than the measured one, by 0.55 eV on average.", "Coordinates of k are in the reciprocal axes of the conventional cell.", "The remaining notes are on the crystal's structure and ground state.", "The gap of a halide in r²SCAN+rVV10 is typically 25 to 35% too narrow, by our tests."], "caution": "Some of these results are doubtful; see the notes after them.", "structure": {"cell": {"a": 3.859, "b": 6.587, "c": 9.318, "alpha": 96.08, "beta": 80.22, "gamma": 90.06}, "sites": [["Cd", "2i", 0.2501, 0.2501, 0.498], ["Br", "2i", 0.0769, 0.6656, 0.9868], ["Cl", "2i", 0.1859, 0.9427, 0.6591], ["Cl", "2i", 0.3143, 0.5628, 0.3442]], "relaxed_in": "r²SCAN+rVV10", "starting_structure": "a calculated one from the Alexandria database"}, "values": {"refractive_index_at_long_wavelengths": 1.78, "electronic_permittivity": 3.18, "refractive_index_at_589_nm": 1.82, "refractive_index_at_589_nm_by_polarisation": {"nearly perpendicular to the ab plane": 1.74, "at 12° from a": 1.77, "at 14° from b": 1.93}, "birefringence_at_long_wavelengths": 0.171, "birefringence_at_589_nm": 0.187, "abbe_number": null, "onset_of_direct_absorption_at_1_per_μm_eV": 3.84, "onset_above_band_gap_eV": 1.16, "onset_of_direct_absorption_at_10_per_μm_eV": 6.32, "direct_absorption_at_589_nm_per_μm": 0, "efficiency_of_an_ideal_solar_cell_0.5_μm_thick_by_direct_absorption_percent": 3.7}, "ground_state": {"method": "r²SCAN+rVV10", "program": "dft", "energy_above_hull_meV_per_atom": 49, "magnetic_order": "none"}, "notes_on_the_results": {"notes": ["Every transition is moved up by 1.03 eV, which makes the least direct gap 2.69 eV, as in HSE06. That is also its band gap, to within 0.02 eV.", "The transition across r²SCAN+rVV10's least direct gap, at the zone-boundary point k = (0, 0.5, 0), is weak: its Kane energy 2|p|²/m is 0.04 eV, as a mean over polarisations. No transition at that point up to 3.0 eV higher has a mean Kane energy of 1 eV.", "Direct absorption that is under 1 per μm, but can still matter in a thick piece, begins at the least direct gap of 2.69 eV.", "Some polarisation reaches 1 per μm at 2.72 eV, and each has done so by 4.61 eV. But they don't all reach it at once until 5.01 eV.", "Up to 10 eV, the mean ε₂, smoothed by 0.1 eV, has peaks of 0.58 at 5.6 eV, 6.1 at 8.0 eV and 5.1 at 9.1 eV.", "The mean index rises by 0.0302 from 656 to 486 nm, for an Abbe number of 27.0, which doesn't count, since the crystal absorbs at or near those wavelengths.", "Sunlight (AM1.5G) offers 4.2 mA/cm² above the band gap of 2.68 eV, of which a film 500 nm thick on a mirror, with no reflection at its front, absorbs 1.7. With only the radiative loss of a perfect absorber with that gap, a film's efficiency would be 3.7%.", "Spin–orbit coupling, which is left out, narrows the band gap by 0.05 eV, and may move the onsets by as much."]}, "run_times": {"this_property": ["HSE06 single point with band energies (8 atoms, 48 k-points, bands at 4 k-points): 22 s on 16 vCPUs (Intel Xeon).", "r²SCAN+rVV10 single point with independent-particle optics (8 atoms, 84 k-points, 83 bands, k·p interpolation between the k-points): 62 s on 4 vCPUs (Intel Xeon).", "r²SCAN+rVV10 single point with independent-particle optics (8 atoms, 84 k-points, 1 k-point for the optics, 16 empty bands): 32 s on 4 vCPUs (Intel Xeon).", "Together these used 12 vCPU-minutes."]}}